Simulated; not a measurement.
{"formula": "FeSb2S4", "space_group": "Pnma", "property": "the elastic constants, and the bulk, shear and Young's moduli, in HSE06", "method": {"name": "small strains in HSE06, starting from the crystal as relaxed in HSE06", "program": "dft", "run_in": "HSE06", "as_run": ["The DFT code strained the relaxed crystal in HSE06. Its stresses aren't corrected for its coarse k-mesh, since we make no such correction for a magnetic insulator."], "by_quantity": ["bulk modulus: HSE06, Hill's mean"], "in_general": "The crystal is relaxed in HSE06, with D3 dispersion if its ground state is in HSE06+D3 or has layers, chains or molecules, and strained slightly along each independent direction, in its magnetic order. Each cell's atoms are relaxed on a coarse k-mesh, and r²SCAN's change of stress on a fine one corrects for that, except in magnetic, correlated or nearly gapless insulators. The moduli are Hill's means at 0 K. The DFT code relaxes the crystal and each strained cell's atoms, and gives the stresses. Our own scripts combine them and fit the constants."}, "notes": ["The DFT code strained the relaxed crystal in HSE06. Its stresses aren't corrected for its coarse k-mesh, since we make no such correction for a magnetic insulator."], "caution": "Some of these results are doubtful; see the notes after them.", "structure": {"cell": {"a": 11.66, "b": 3.768, "c": 14.681}, "sites": [["Fe", "4c", 0.1762, 0.25, 0.165], ["Sb", "4c", 0.0482, 0.25, 0.6227], ["Sb", "4c", 0.3547, 0.25, 0.4458], ["S", "4c", 0.0661, 0.25, 0.3111], ["S", "4c", 0.2061, 0.25, 0.7285], ["S", "4c", 0.2717, 0.25, 0.0095], ["S", "4c", 0.4528, 0.25, 0.5943]], "relaxed_in": "HSE06", "starting_structure": "a measured one from the Crystallography Open Database"}, "values": {"bulk_modulus_in_HSE06_in_GPa": 24, "shear_modulus_in_HSE06_in_GPa": 17, "Young's_modulus_in_HSE06_in_GPa": 41}, "notes_on_the_results": {"notes": ["Elastic constants in GPa (atoms relaxed under strains of about 1%, x along a and y in the plane of a and b, averaged over magnetic domains): C₁₁ = 33.2, C₁₂ = 19.9, C₁₃ = 12.9, C₂₂ = 96.1, C₂₃ = 16.9, C₃₃ = 24.5, C₄₄ = 16.7, C₅₅ = 15.0, C₆₆ = 30.4.", "A polycrystal, by Hill's mean: bulk modulus 24.2 GPa, shear modulus 17.0 GPa, Young's modulus 41.4 GPa, Poisson's ratio 0.21. The crystal is so anisotropic that the mean is only a rough guide, since Reuss's and Voigt's bounds put the bulk modulus between 20.2 and 28.1 GPa."]}, "run_times": {"this_calculation": ["HSE06 relaxation in a fixed cell for the elastic constants, 9 runs (56 atoms, 2 k-points, spin-polarised): from 83 s to 5.2 min (both of those: 7 steps) on 32 vCPUs, summing to 22 min."]}}